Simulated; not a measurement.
{"formula": "KCuPdS5", "space_group": "P2_1/m", "property": "band gap", "method": {"name": "HSE06, without phonons or spin–orbit coupling, but for the values that name the coupling", "program": "dft", "known_error": "In our tests on nine compounds of Pd, Pt or Ir without moments, none an oxide, fluoride or chloride, HSE06 missed the measured gap by 0.3 eV on average, either way."}, "notes": ["HSE06's band edges were sought on its k-mesh, at points where the ground state's bands lie at or near their edges, and where its own levels pointed to a narrower gap. So a place that symmetry doesn't fix is usually taken from those bands, and is only rough.", "Coordinates of k are in the reciprocal axes of the conventional cell."], "structure": {"cell": {"a": 6.048, "b": 6.785, "c": 8.518, "beta": 102.07}, "sites": [["K", "2e", 0.2261, 0.25, 0.4486], ["Cu", "2e", 0.4097, 0.25, 0.8894], ["Pd", "2a", 0, 0, 0], ["S", "2e", 0.5629, 0.25, 0.1601], ["S", "2e", 0.7709, 0.25, 0.6098], ["S", "2e", 0.7768, 0.25, 0.8504], ["S", "4f", 0.2063, 0.5158, 0.7935]], "relaxed_in": "r²SCAN", "starting_structure": "a guess, made by putting other elements into another crystal's structure, and relaxing or resizing it with learned potentials"}, "values": {"band_gap_eV": 1.98, "gap_type": "indirect", "valence_top_at": "near k = (0.5, 0.42, 0)", "conduction_bottom_at": "near k = (0.5, 0.42, −0.5)", "least_direct_gap_eV": 2.07, "least_direct_gap_at": "near k = (0.5, 0.42, 0)", "band_gap_with_spin_orbit_eV": 1.97}, "ground_state": {"method": "r²SCAN", "program": "dft", "energy_above_hull_meV_per_atom": 0, "band_gap_eV": 1.26, "magnetic_order": "none"}, "notes_on_the_results": {"notes": ["The gap with spin–orbit coupling is HSE06's, less the 0.01 eV that the coupling takes from the gap in r²SCAN on this structure."]}, "run_times": {"this_property": ["HSE06 single point with band energies (16 atoms, 54 k-points, bands at 11 k-points): 21 s on 16 vCPUs (AMD EPYC).", "r²SCAN+SOC single point with band energies (16 atoms, 30 k-points, with a search for the band edges over many further k-points): 9 s on 16 vCPUs (AMD EPYC).", "Together these used 8.0 vCPU-minutes.", "Of these, the runs added for a study of the band edges with spin–orbit coupling (methods run: r²SCAN+SOC) used 2.4 vCPU-minutes.", "A calculation may also rest on runs that weren't added for it."]}}